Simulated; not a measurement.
{"formula": "Mg4CdS5", "space_group": "P3m1", "property": "Pockels effect", "method": {"name": "r²SCAN perturbation theory for χ⁽²⁾, the Raman tensors, the Born charges and the vibrations at Γ, in a clamped cell at 0 K and at low optical frequency", "program": "The DFT code, with our own scripts for combining those by Veithen, Gonze and Ghosez's formula", "known_error": "In our tests on ten bulk crystals with gaps over 1.5 eV in r²SCAN, a main entry was typically 16% from the measured one and 0.6 to 1.3 times it, but three or four times off against films of AlN and GaN, and other entries were rougher."}, "notes": ["r is in Voigt's notation, with x along a and z along c. Symmetry gives the entries that aren't listed, and all change sign in the inverted crystal.", "Each largest value is over all polarisations of the light and directions of the field. The field's sense, which isn't given, is the one that makes r positive, and its parts' signs follow that.", "A field E changes the refractive index n by −n³rE/2.", "The remaining notes are on the crystal's structure and ground state.", "The gap in r²SCAN is typically 20 to 30% too narrow, by our tests."], "values": {"largest_r_pm_per_V": 0.88, "largest_n3r_pm_per_V": 7.28, "largest_n3r_over_the_permittivity_along_the_field_pm_per_V": 1.02, "of_the_largest_r": {"light_polarised": "along c", "field": "along c", "electrons_part_pm_per_V": -0.24, "ions_part_pm_per_V": 1.12, "clamped_permittivity_along_the_field": 7.12, "vibrations_that_give_most": [{"frequency_cm-1": 287, "part_pm_per_V": 0.53, "kinetic_energy": "87% on S and 10% on Mg"}, {"frequency_cm-1": 326, "part_pm_per_V": 0.32, "kinetic_energy": "55% on Mg and 45% on S"}]}, "r_pm_per_V": {"r33": -0.88, "r22": 0.72, "r13": -0.22, "r51": -0.17}, "electrons_parts_pm_per_V": {"r33": 0.24, "r22": 0.35, "r13": -0.32, "r51": -0.31}, "ions_parts_pm_per_V": {"r33": -1.12, "r22": 0.37, "r13": 0.1, "r51": 0.14}, "refractive_indices_for_light_polarised": {"across c": 2.008, "along c": 2.019}}, "structure": {"cell": {"a": 4.055, "c": 32.621}, "sites": [["Mg", "1a", 0, 0, 0], ["Mg", "1a", 0, 0, 0.1967], ["Mg", "1a", 0, 0, 0.3936], ["Mg", "1a", 0, 0, 0.5905], ["Mg", "1a", 0, 0, 0.7954], ["Mg", "1b", "1/3", "2/3", 0.0983], ["Mg", "1b", "1/3", "2/3", 0.2952], ["Mg", "1b", "1/3", "2/3", 0.4921], ["Cd", "1b", "1/3", "2/3", 0.6916], ["Cd", "1b", "1/3", "2/3", 0.8963], ["S", "1a", 0, 0, 0.1215], ["S", "1a", 0, 0, 0.3184], ["S", "1a", 0, 0, 0.5153], ["S", "1a", 0, 0, 0.72], ["S", "1a", 0, 0, 0.9246], ["S", "1b", "1/3", "2/3", 0.023], ["S", "1b", "1/3", "2/3", 0.2199], ["S", "1b", "1/3", "2/3", 0.4168], ["S", "1b", "1/3", "2/3", 0.6134], ["S", "1b", "1/3", "2/3", 0.8181]], "relaxed_in": "r²SCAN", "starting_structure": "a calculated one from the Alexandria database"}, "ground_state": {"method": "r²SCAN", "program": "dft", "energy_above_hull_meV_per_atom": 21, "magnetic_order": "none"}, "notes_on_the_results": {"notes": ["The electrons' response keeps r²SCAN's own gap, which is about 2.7 eV on its k-mesh, though a mesh can miss the band edges. The cell is clamped, as above its acoustic resonances, so the part that a piezoelectric strain adds is left out.", "The product n³r is largest for about the same light and field as r.", "The ratio of n³r to the clamped permittivity along the field is largest for about the same light and field as r."]}, "run_times": {"this_property": ["r²SCAN DFPT Raman tensors and χ⁽²⁾ with their ground state (20 atoms, 36 k-points, 64-point k-mesh for the density and further k-points of its own for the field's response): 4.5 min on 16 vCPUs (AMD EPYC).", "r²SCAN DFPT Γ-point phonons, permittivity and Born charges with their ground state (20 atoms, 49 k-points, further k-points of its own for the field's response): 2.1 min on 16 vCPUs (AMD EPYC).", "Together these used 1.8 vCPU-hours."]}}